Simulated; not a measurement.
{"fragment": "N(CH3)2", "formula": "C2H6N", "covered_by": "Si*, 24 in the cell, or 14.5 a nm²", "face": "tetragonal MoSi₂(112)", "about": "Part of a network of reactions for the thermal atomic layer deposition of MoSi2 on itself. The slab was cut from the crystal at rev-vdW-DF2's lattice (a = 3.215, c = 7.867 Å), and is 8.3 Å thick, with its lowest 57% of atoms held and Si outermost. In rev-vdW-DF2 it had the lowest surface energy of 19 endings of 9 low-index faces that aren't polar, each in its smallest cell, at chemical potentials midway between those of the film's equilibria with its two neighbouring solids. In rev-vdW-DF2's tests of this slab with Cl, CO and an adatom, a finer k-mesh than the energies' moved an energy of adsorption by up to 0.02 eV (1.8%), a wider cell (where the site was the same) by 0.03 eV (2.3%), and more held layers by 0.09 eV (7.4%), where the percentages are of those energies' mean size. Its outer atoms shift off their symmetric places, in patterns that lie within 0.02 eV a cell of one another. The film is taken to be this form of the crystal, though it may grow in another, or be amorphous.", "method": "Plane-wave PAW DFT in our DFT code. rev-vdW-DF2 made the structures and vibrations, from starts that learned potentials proposed, and r²SCAN+rVV10, optB88-vdW and RPBE are single points on those structures. optB88-vdW is close kin to rev-vdW-DF2, so their agreement shows little. RPBE has no dispersion, so it binds large fragments too weakly, to the slab and to each other. A star marks what is adsorbed. Energies are electronic, with no zero-point energy unless they say so. PET-MAD ran with D3 dispersion. The slab is Mo32Si80, with its lowest 64 atoms held, in a cell of 1.65 nm² by 27.5 Å, with a dipole correction. Its k-mesh is 2×2 shifted for structures and 2×2 shifted for energies, which are extrapolated from a Gaussian smearing of 0.2 eV. Each energy had a search for lower electronic states. rev-vdW-DF2's also tested for a magnet, and the other methods have spin only where it found one. In a bond or a structure the slab's atoms are marked (s) and the layer's (l), and z is from the slab's highest atom under the layer alone. Atoms count as bonded within 1.22 times the sum of their covalent radii plus 0.1 Å, and hollows of different stacking aren't told apart. Wavenumbers are with the slab held still, so by the reduced mass the stretch of a bond to one of its atoms is too low, by up to about half where that atom is much the lighter. The layer is held still too, so the stretch of a heavy atom's bond to one of its light atoms can be several times too low. The layer serves as the surface. Its atoms stay near their places in the lowest arrangement found in which all touch the slab, and none of the slab's moves by over about 1.8 Å. Each energy is taken against that layer alone. Whatever the equation names is added to the whole layer. Whether such a layer would form, or last at a process's temperature, isn't tested here.", "the_layer_alone_in_rev-vdW-DF2": {"copies_by_their_bonds": {"Si to 1 Si": 8, "Si to 1 Mo and 2 Si": 6, "Si to 3 Si": 3, "Si to 1 Mo and 4 Si": 2, "Si to 1 Mo and 1 Si": 1, "Si to 2 Mo and 4 Si": 1, "Si to 4 Si": 1, "Si to 1 Mo and 3 Si": 1, "no bond to the slab": 1}, "contacts_of_bonding_length_between_copies": {"Si–Si": 31}, "it_rebuilds_the_face": "It moves atoms of the slab by up to about 1.4 Å."}, "known_errors": ["Against 9 binding energies of H, O and small molecules on Ru, Rh and Ir, derived from measurements, the mean absolute error was 0.33 eV (29% of the mean size) in rev-vdW-DF2, 0.49 (43%) in r²SCAN+rVV10, 0.33 (29%) in optB88-vdW and 0.29 (25%) in RPBE. In rev-vdW-DF2, all of them were too strong. RPBE's error is mostly that of NH₃ and two alkanes, which it binds too weakly or not at all. In rev-vdW-DF2, 7 differences between them of over 0.2 eV (0.61 on average) were 25% off, and 100% had the right sign. So rev-vdW-DF2 missed our pass mark (0.2 eV and 25%, with differences under 50% off and 85% right in sign). Trends between faces are barely tested. No measured case had a halogen, a precursor or a large ligand, or was on Mo or a compound.", "That check is of clean faces. Among spectators only two values were checked, water's binding among O on Ru and CO's barrier to burning among O on Rh (with 0.44 of a layer, against the measured 0.5), and the mean absolute error was 0.18 eV (20% of the mean size) in rev-vdW-DF2, 0.33 (37%) in r²SCAN+rVV10, 0.18 (21%) in optB88-vdW and 0.27 (30%) in RPBE. These are too few for a pass.", "A lower arrangement may exist. A fragment that is no step's reactant has seldom had such a start.", "Of 161 random states and tops on covered faces, a search twice as long from another seed found one lower by over 0.1 eV for 29 (18%), by 1.12 eV at most, and only a higher one for 25. It found one for 1 of the 2 that had none.", "In 14 random cases with no spin in the narrower cells, VASP's r²SCAN+rVV10 gave the saddles' heights over their two ends within 0.008 eV of this program's on average (1.0% of their mean size), and 0.04 eV at worst."], "search": "The learned potential PET-MAD relaxed 112 starts, and then 64 changes to the lowest. Another learned potential relaxed the lowest again, with more starts. DFT relaxed 4 of the proposed structures.", "reaction": "2 CH4(g) + NH3(g) → N(CH3)2* + 2.5 H2(g)", "its_energy_eV": {"covered": {"rev-vdW-DF2": 0.62, "r²SCAN+rVV10": 0.7, "optB88-vdW": 0.32, "RPBE": 1.64, "range": "1.32 eV, 161% of their mean size (0.38 eV without RPBE)", "signs": "agree"}, "clean": {"rev-vdW-DF2": 0.63, "r²SCAN+rVV10": 0.79, "optB88-vdW": 0.54, "RPBE": 1.52}}, "rise_from_the_clean_face_eV": {"rev-vdW-DF2": -0.01, "r²SCAN+rVV10": -0.09, "optB88-vdW": -0.22, "RPBE": 0.12, "range": "0.34 eV, 309% of their mean size (0.21 eV without RPBE)", "signs": "differ, but only by RPBE's"}, "in_rev-vdW-DF2": {"bonded": "N to 1 Si", "bonded_on_the_clean_face": "N to 1 Si", "bonds_to_the_slab_Å": {"N5–Si(l)": [1.73]}, "own_bonds_Å": {"C1–H2": 1.1, "C1–H3": 1.11, "C1–H4": 1.1, "C1–N5": 1.46, "N5–C6": 1.46, "C6–H7": 1.1, "C6–H8": 1.1, "C6–H9": 1.11}, "bader_charge_e": -0.7, "bader_charges_e": {"C1": 0.34, "H2": 0.01, "H3": 0.0, "H4": 0.01, "N5": -1.43, "C6": 0.34, "H7": 0.01, "H8": 0.01, "H9": -0.0}, "work_function_eV": {"the_layer_alone": 4.71, "with_it": 4.44}, "structure_Å": "C1 0.00 0.00 4.66; H2 0.38 0.19 5.68; H3 -0.32 -1.06 4.60; H4 -0.89 0.63 4.49; N5 1.03 0.30 3.67; C6 2.26 -0.46 3.87; H7 3.02 -0.17 3.14; H8 2.66 -0.29 4.89; H9 2.08 -1.55 3.76; Si(l) 0.67 1.01 2.14"}, "notes": ["Some of the clean face's values are from a cell of another width."], "doubts": ["Some of these results are doubtful; see the notes after them."], "notes_on_the_results": {"doubts": ["N(CH3)2* moves distant atoms of the slab or the layer by up to 0.43 Å, so its energy may include a change of the face itself."]}, "run_times": ["a search for a fragment's layers with the learned potential PET-MAD (151 atoms): 5,990 s on 16 vCPUs (AMD EPYC).", "anneals by molecular dynamics, and relaxations with a learned potential, and not DFT (136 atoms): 129 s on one shared H100.", "relaxations with a learned potential, and not DFT, 2 runs (136 to 145 atoms): 2 to 33 s each on one shared H100.", "rev-vdW-DF2 relaxation of a slab in our DFT code, 9 runs (136 to 145 atoms): 107 to 438 s each on 16 vCPUs (AMD EPYC, Intel Xeon).", "rev-vdW-DF2 single point on a slab in our DFT code, with a search for lower electronic states, 4 runs (136 to 145 atoms): 79 to 323 s each on 16 vCPUs (AMD EPYC, Intel Xeon).", "a search for a fragment's poses with the learned potential PET-MAD (145 atoms): 1,619 s on 16 vCPUs (Intel Xeon).", "r²SCAN+rVV10 single point on a slab in our DFT code, with a search for lower electronic states, 2 runs (136 to 145 atoms): 116 to 154 s each on 16 vCPUs (AMD EPYC, Intel Xeon).", "optB88-vdW single point on a slab in our DFT code, with a search for lower electronic states, 2 runs (136 to 145 atoms): 48 to 79 s each on 16 vCPUs (AMD EPYC, Intel Xeon).", "RPBE single point on a slab in our DFT code, with a search for lower electronic states, 2 runs (136 to 145 atoms): 26 to 32 s each on 16 vCPUs (AMD EPYC).", "rev-vdW-DF2 force constants of an adsorbate by finite differences in our DFT code, 2 runs (145 atoms): 786 to 971 s each on 16 vCPUs (AMD EPYC, Intel Xeon)."]}